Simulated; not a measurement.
{"step": "NH* → H* + N*", "face": "W(110)", "about": "Part of a network of reactions for the thermal atomic layer deposition of W on itself. The slab was cut from the crystal at rev-vdW-DF2's lattice (a = 3.172 Å), and is 6.7 Å thick, with its lowest 50% of atoms held. In rev-vdW-DF2's tests of this slab with Cl, CO and an adatom, a finer k-mesh than the energies' moved an energy of adsorption by up to 0.04 eV (2.1%), a wider cell (where the site was the same) by 0.010 eV (0.5%), and more held layers by 0.02 eV (0.8%), where the percentages are of those energies' mean size.", "method": "Plane-wave PAW DFT in our DFT code. rev-vdW-DF2 made the structures and vibrations, from starts that learned potentials proposed, and r²SCAN+rVV10, optB88-vdW and RPBE are single points on those structures. optB88-vdW is close kin to rev-vdW-DF2, so their agreement shows little, and RPBE has no dispersion, so it binds large fragments too weakly. A star marks what is adsorbed. Each fragment is alone in its cell on a clean face, where a film that grows is crowded and rough. Energies are electronic, with no zero-point energy unless they say so. The slab is W64, with its lowest 32 atoms held, in a cell of 1.14 nm² by 22.5 Å, with a dipole correction. Its k-mesh is 3×3 for structures and 3×3 for energies, which are extrapolated from a Gaussian smearing of 0.2 eV. Each energy had a search for lower electronic states. rev-vdW-DF2's also tested for a magnet, and the other methods have spin only where it found one. Wavenumbers are with the slab held still, so by the reduced mass the stretch of a bond to one of its atoms is too low, by up to about half where that atom is much the lighter. Reactants and products are each at their lowest found, and apart, from runs that aren't among those timed here. Atoms count as bonded within 1.22 times the sum of their covalent radii plus 0.1 Å, and hollows of different stacking aren't told apart.", "search": "The learned potential PET-MAD began 18 scans and 40 guesses with the bonds half made, and refined the lowest, which it also tried at 24 other places. Another learned potential climbed from 32 copies of the lowest tops. DFT tried 2 of the lowest paths, and a lower one may exist. Moves between sites and conformers are taken to be faster than the step. One calculator jumped between all these structures, which is the likely cause of any warning on its trajectory's energy.", "known_errors": ["Against 15 barriers of small molecules on Ru, Rh, Ir and NiAl, derived from measurements (three are those of functionals that match molecular beams, one of them RPBE), the mean absolute error was 0.41 eV (46% of the mean size) in rev-vdW-DF2, 0.50 (55%) in r²SCAN+rVV10, 0.35 (39%) in optB88-vdW and 0.16 (18%) in RPBE. On average rev-vdW-DF2 put the 7 from the gas 0.56 eV (77%) too low, the 5 splittings on the surface 0.29 eV (31%) too low and the 3 recombinations 0.28 eV (22%) too high. In rev-vdW-DF2, 29 differences between them of over 0.2 eV (0.87 on average) were 58% off, and 86% had the right sign. So rev-vdW-DF2 missed our pass mark (0.2 eV and 25%, with differences under 50% off and 85% right in sign). RPBE met it. Trends between faces are barely tested. No measured case had a halogen, a precursor or a large ligand, or was on Mo or a silicide.", "A random 162 steps were searched again on PET-MAD alone, about three times as hard and from another seed. In rev-vdW-DF2 its top was over 0.1 eV lower (about 14% of a typical barrier) in 24, and that much higher in 11. Only 10 of the lower ones were converged saddles that lead to the products, and those were at most 0.5 eV lower.", "As a test of the program alone, VASP made r²SCAN+rVV10 single points on the same structures for 1099 steps of smaller fragments without spin. Its barriers differed from our DFT code's by a mean 0.004 eV (0.6% of their mean size), and by at most 0.03."], "outcome": "The top is a saddle that was converged on DFT's forces, with a negative curvature along its mode. DFT relaxations from its two sides gave the structures before and after it. Those could stop at 0.05 eV/Å, so either may be a shelf and no true minimum.", "top_above_the_reactants_eV": {"rev-vdW-DF2": 1.24, "r²SCAN+rVV10": 1.28, "optB88-vdW": 1.29, "RPBE": 1.24, "range": "0.05 eV, 4% of their mean size (0.05 eV without RPBE)"}, "reaction_energy_eV": {"rev-vdW-DF2": -0.22, "r²SCAN+rVV10": -0.34, "optB88-vdW": -0.2, "RPBE": -0.24, "range": "0.14 eV, 56% of their mean size (0.14 eV without RPBE)", "signs": "agree"}, "rates": {"about": "By transition-state theory, at kT/h over the highest in free energy of the top and the two sides, with no tunnelling, diffusion or count of equivalent paths. Where two fragments meet, a constant is per site, and is to be multiplied by both coverages. The adsorbate's atoms vibrate harmonically on a rigid slab, with imaginary modes and those under 50 cm⁻¹ raised to that, which understates the entropy of what is loosely bound.", "°C": [200, 300, 400], "forward": {"rev-vdW-DF2_zero_point_change_to_the_top_eV": -0.18, "rev-vdW-DF2_prefactor_over_the_top_at_300_°C_per_s": "1.2e+13", "log10_rate_constant_per_s": {"rev-vdW-DF2": [1.7, 3.7, 5.2], "r²SCAN+rVV10": [1.3, 3.4, 4.9], "optB88-vdW": [1.2, 3.3, 4.8], "RPBE": [1.7, 3.7, 5.2], "range": [0.5, 0.4, 0.4], "range_without_RPBE": [0.5, 0.4, 0.4]}}, "backward": {"rev-vdW-DF2_zero_point_change_to_the_top_eV": -0.06, "rev-vdW-DF2_prefactor_over_the_top_at_300_°C_per_s": "1.4e+13", "log10_rate_constant_per_s": {"rev-vdW-DF2": [-1.9, 0.8, 2.7], "r²SCAN+rVV10": [-3.6, -0.6, 1.5], "optB88-vdW": [-2.2, 0.5, 2.5], "RPBE": [-2.1, 0.6, 2.5], "range": [1.7, 1.4, 1.2], "range_without_RPBE": [1.7, 1.4, 1.2]}}}, "in_rev-vdW-DF2": {"apart": {"NH*": "N to 3 W", "H*": "H to 3 W", "N*": "N to 3 W"}, "along_the_path": {"before": {"eV_against_the_top_on_the_structures_mesh": -1.24, "parting_N1–H2_Å": 1.02, "bonded": "N to 3 W"}, "top": {"eV_against_the_top_on_the_structures_mesh": 0.0, "parting_N1–H2_Å": 1.36, "bonded": "N to 3 W; H to 1 W"}, "after": {"eV_against_the_top_on_the_structures_mesh": -1.34, "parting_N1–H2_Å": 2.79, "bonded": "N to 3 W; H to 3 W"}}, "at_the_top": {"bonds_to_the_slab_Å": {"N1–W(s)": [2.02, 2.03, 2.19], "H2–W(s)": [1.9]}, "bader_charge_e": -1.21, "bader_charges_e": {"N1": -1.22, "H2": 0.01}, "work_function_eV": {"clean": 5.02, "with_it": 5.06}, "d_band_centre_of_the_bonded_atoms_when_clean_eV": 0.0, "largest_move_of_a_slab_atom_Å": 0.09, "wavenumbers_cm-1": "1436i 267 368 512 550 1389", "structure_Å": "N1 0.00 0.00 1.24; H2 -0.71 1.14 1.43; W(s) -1.41 -0.84 0.04; W(s) 1.41 -0.82 0.06; W(s) 0.42 1.78 0.04"}}, "run_times": ["a search for a fragment's poses with the learned potential PET-MAD (66 atoms): 72 s on 16 vCPUs (Intel Xeon).", "a search for a step's saddles with the learned potential PET-MAD (66 atoms): 451 s on 16 vCPUs (AMD EPYC).", "rev-vdW-DF2 search for a saddle and its ends in our DFT code, with the learned potential PET-MAD choosing the steps (66 atoms): 1,030 s on 16 vCPUs (AMD EPYC).", "rev-vdW-DF2 relaxation of a slab in our DFT code (64 atoms): 78 s on 16 vCPUs (Intel Xeon).", "rev-vdW-DF2 single point on a slab in our DFT code, with a search for lower electronic states, 3 runs (64 to 66 atoms): 35 to 350 s each on 16 vCPUs (AMD EPYC, Intel Xeon).", "r²SCAN+rVV10 single point on a slab in our DFT code, with a search for lower electronic states, 2 runs (64 to 66 atoms): 183 to 196 s each on 16 vCPUs (Intel Xeon).", "optB88-vdW single point on a slab in our DFT code, with a search for lower electronic states, 2 runs (64 to 66 atoms): 75 to 90 s each on 16 vCPUs (AMD EPYC, Intel Xeon).", "RPBE single point on a slab in our DFT code, with a search for lower electronic states, 2 runs (64 to 66 atoms): 32 to 36 s each on 16 vCPUs (AMD EPYC).", "searches for saddles and their ends with a learned potential, and not DFT (66 atoms): 20 s on one shared H100.", "rev-vdW-DF2 force constants of an adsorbate by finite differences in our DFT code (66 atoms): 232 s on 16 vCPUs (AMD EPYC)."]}